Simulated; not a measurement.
{"material": "amorphous SiO₂/largely crystalline HfO₂ with an oxide layer of 75% Lu and 25% Pm", "family": "dipole layers between amorphous silica and largely crystalline hafnia", "design": {"dopant": "Pm", "codopant": "Lu", "share": 75}, "added_cations_1e14_per_cm2": {"Lu": 5.44, "Pm": 1.81}, "method": "Learned potentials made this structure. NEP89 quenched the two films, and PET-MAD relaxed them, and then, with every mass set to 25 u, melted the middle of the stack at 5000 K, held it at 3200 K for 4.5 ps, cooled it to 1400 K in 9 ps and then to 100 K, and relaxed it. r²SCAN in our DFT code at 500 eV (PAW, Γ point, dipole correction) then relaxed it for up to 12 steps, towards 0.12 eV/Å. Atoms tagged 0 stayed where the potentials put them, and those tagged 2 moved as one body. The undoped stacks' and crystalline oxides' values were calculated beforehand in our DFT code, with the same PAW files. A threshold shift is the vacuum step of a blank, which is the same stack with a layer of HfO₂, less this stack's. The learned potential is poor for open 4f shells, so it melted La in place of Pm, and only the DFT relaxation tells the two apart. There Pm is trivalent, with its 4f electrons held in the core, so their levels are left out of the gap.", "check_against_measurements": "This method missed its check: for six elements, differences between mean shifts were 0.32 V off, where 0.25 was allowed and predicting no change gives 0.44. That supports a large change's direction, and not its size. The other quantities are unchecked. No measured shift was compared for Lu. No measured shift was compared for Pm.", "limits": "There is no silicon channel, gate metal or fixed charge, and the layer was put at the interface by hand. The potentials have no explicit long-range electrostatics. PET-MAD's energies favour large dipoles more than r²SCAN's do, so it probably exaggerates differences between layers. The slab's free faces can set its gap. The melt's height is fixed by an assumed volume for each oxide, which the added thickness mostly repeats.", "note": "This is one small glass. Its step scatters from glass to glass by 0.6 to 1.2 V, depending on the layer, so only the mean of many is a prediction. A state's shares are as our DFT code divides it among the atoms, and another division would give other shares.", "caution": "Some of these results are doubtful; see the notes after them.", "zero_of_the_shifts": "The blank only adds HfO₂ to HfO₂, which should shift nothing, yet its vacuum step lies 0.26 ± 0.05 V from that of the stack with no layer, for an unknown cause. So the zero of these shifts is unsure by about that much, and those from the blank were mostly more negative than the measured ones.", "threshold_shift_of_all_cells_V": {"mean": -0.288, "standard_error": 0.068, "cells": 128, "mean_from_the_stack_with_no_layer": -0.024}, "r2SCAN": {"vacuum_step_hafnia_less_silica_eV": -1.14, "slab_gap_eV": 3.966, "highest_filled_state_shares": {"O": 0.86, "Si": 0.01, "Hf": 0.0, "Lu": 0.1, "Pm": 0.02}, "lowest_empty_state_shares": {"O": 0.4, "Si": 0.0, "Hf": 0.6, "Lu": 0.0, "Pm": 0.0}, "threshold_shift_V": -0.448, "largest_force_left_eV_per_angstrom": 0.086, "dopants": {"Lu": {"effective_coordination_number": 5.12, "oxygen_bond_angstrom": 2.208, "share_of_its_oxygens_on_Si": 0.61, "share_of_its_oxygens_on_Hf": 0.43}, "Pm": {"effective_coordination_number": 4.46, "oxygen_bond_angstrom": 2.288, "share_of_its_oxygens_on_Si": 0.8, "share_of_its_oxygens_on_Hf": 0.2}}, "Si_O_Si_bridges": 37, "oxygens_on_one_Si": 22, "O_O_bonds": 0}, "structure_from_the_learned_potentials": {"cell_angstrom": [10.5, 10.5, 29.0], "elements": "O Si O O Si O O O O O O O Si Si O O Si Si O O Si O O O O O O Si Si O Si Si O Si Si Si O Si O O O Si Si O O O O O Si Si O O Si Si O O O O O O Si O O O O Si O O O O Si O O O O Hf O O Hf O O O O O O O Hf O O O O O O Hf O O O O Hf O O O Hf Hf O O Hf Hf O O O O O O O O Hf O Hf O Hf Hf O Hf O Hf O Hf O Hf Hf O Hf O O Hf O Hf Hf O O Hf O Hf Lu O O O O Lu Lu O O O Lu Lu Pm O O Pm O O O Lu", "tags": "11101010001001110000010010011111101100010101111100010010000101001011001012222211221111222121212211221211112221111112122212222121211121212221121111111111111111111111", "positions_angstrom": [[2.108, 3.911, 10.22], [0.759, 8.745, 13.655], [7.996, 3.199, 11.361], [10.174, 3.996, 5.144], [4.272, 0.792, 10.47], [6.128, 1.006, 5.622], [5.726, 1.377, 10.177], [4.032, 7.667, 8.246], [0.287, 7.834, 7.46], [8.171, 8.088, 7.81], [3.364, 1.902, 9.556], [9.475, 1.37, 5.535], [5.433, 10.312, 6.516], [3.48, 3.644, 9.38], [10.022, 8.563, 9.778], [1.24, 10.338, 10.809], [9.619, 8.668, 8.21], [2.504, 10.096, 6.778], [2.319, 4.42, 5.523], [2.261, 8.677, 5.976], [0.765, 8.012, 5.916], [6.822, 6.914, 9.839], [1.303, 0.606, 6.405], [10.314, 9.224, 5.305], [8.394, 0.606, 12.36], [5.412, 8.695, 6.199], [7.575, 3.194, 5.446], [1.226, 7.749, 17.816], [4.014, 2.475, 16.358], [4.692, 4.306, 10.152], [5.691, 7.943, 15.007], [8.486, 1.594, 11.129], [10.092, 2.194, 11.141], [4.936, 7.294, 6.941], [3.091, 6.721, 13.965], [9.517, 3.803, 11.233], [6.409, 2.52, 7.748], [6.594, 1.3, 8.81], [6.242, 6.45, 7.388], [10.063, 4.312, 9.793], [8.523, 5.543, 8.368], [0.854, 8.812, 10.694], [10.264, 0.127, 6.189], [8.054, 1.196, 9.583], [1.085, 10.353, 13.68], [2.26, 8.152, 14.186], [3.475, 6.451, 12.397], [4.456, 6.762, 14.888], [9.132, 2.937, 5.853], [0.816, 5.0, 5.776], [6.099, 10.469, 7.999], [2.159, 7.931, 10.1], [6.217, 2.586, 6.123], [9.75, 4.507, 8.242], [9.844, 8.609, 14.412], [9.269, 3.171, 7.457], [0.504, 5.069, 7.374], [4.152, 6.164, 6.065], [0.719, 6.55, 5.212], [4.245, 9.675, 10.158], [3.755, 4.588, 6.295], [6.381, 5.971, 17.908], [2.544, 9.824, 8.37], [3.454, 4.271, 7.859], [0.642, 8.073, 12.148], [7.463, 6.754, 8.381], [1.115, 6.384, 18.786], [0.406, 3.999, 16.618], [3.888, 0.28, 6.375], [4.923, 3.544, 5.797], [3.289, 8.719, 9.24], [9.679, 10.195, 7.652], [1.539, 4.021, 19.623], [2.741, 2.478, 21.836], [0.016, 2.469, 22.03], [4.146, 7.719, 22.326], [2.774, 0.72, 23.787], [8.025, 0.721, 23.787], [1.235, 3.581, 14.73], [6.712, 4.224, 19.838], [0.009, 5.966, 22.035], [8.019, 4.22, 23.802], [7.792, 1.241, 15.601], [4.056, 4.134, 20.151], [6.873, 2.718, 17.75], [3.928, 5.765, 18.166], [9.392, 4.216, 22.326], [2.769, 4.218, 23.796], [0.335, 0.714, 23.845], [4.878, 3.825, 16.14], [2.733, 5.963, 21.839], [4.75, 1.085, 15.971], [7.983, 5.964, 21.84], [7.845, 2.471, 19.644], [7.992, 2.48, 21.84], [0.016, 9.464, 22.027], [1.646, 0.899, 19.021], [0.359, 7.445, 16.543], [1.483, 2.468, 23.418], [8.022, 7.717, 23.791], [0.803, 9.052, 18.742], [5.581, 7.724, 23.856], [5.412, 4.239, 18.278], [9.011, 2.707, 16.254], [4.648, 9.655, 18.531], [9.212, 4.348, 20.17], [4.145, 4.22, 22.325], [6.734, 2.472, 23.423], [5.262, 9.468, 22.034], [3.868, 0.777, 20.292], [9.24, 0.66, 20.158], [7.074, 7.093, 14.937], [6.462, 7.841, 19.566], [9.472, 2.562, 18.318], [10.248, 0.863, 16.464], [0.331, 7.717, 23.851], [2.79, 2.382, 19.731], [5.585, 0.72, 23.848], [9.397, 7.715, 22.323], [5.578, 4.22, 23.855], [2.942, 9.625, 19.493], [4.151, 0.722, 22.322], [2.77, 7.717, 23.793], [6.729, 5.969, 23.426], [5.266, 2.473, 22.033], [10.43, 4.554, 18.519], [5.259, 5.972, 22.04], [7.731, 9.424, 19.8], [2.74, 9.467, 21.838], [2.775, 5.755, 19.765], [7.767, 6.102, 19.627], [1.903, 3.232, 12.851], [1.482, 9.464, 23.418], [8.951, 7.736, 20.222], [7.992, 9.467, 21.839], [4.936, 7.637, 18.159], [0.328, 4.216, 23.852], [9.402, 0.716, 22.321], [6.732, 9.469, 23.42], [3.66, 7.668, 20.116], [8.489, 4.606, 15.597], [1.478, 5.964, 23.422], [5.235, 9.091, 13.986], [10.246, 0.31, 18.319], [9.38, 0.362, 14.296], [5.71, 8.579, 16.515], [3.839, 2.612, 17.992], [6.758, 0.747, 19.465], [9.013, 5.932, 18.042], [6.43, 0.458, 17.242], [1.724, 5.156, 11.9], [10.077, 2.508, 14.478], [10.163, 4.77, 12.31], [2.659, 2.393, 15.465], [1.707, 1.843, 11.221], [8.97, 6.717, 15.98], [6.448, 4.727, 14.532], [2.006, 5.517, 14.261], [8.424, 9.776, 17.954], [3.504, 0.038, 14.124], [2.807, 8.155, 17.685], [6.345, 5.31, 12.584], [3.702, 0.994, 11.968], [5.382, 6.032, 11.039]]}, "structure_after_r2SCAN": {"cell_angstrom": [10.5, 10.5, 29.0], "elements": "O Si O O Si O O O O O O O Si Si O O Si Si O O Si O O O O O O Si Si O Si Si O Si Si Si O Si O O O Si Si O O O O O Si Si O O Si Si O O O O O O Si O O O O Si O O O O Si O O O O Hf O O Hf O O O O O O O Hf O O O O O O Hf O O O O Hf O O O Hf Hf O O Hf Hf O O O O O O O O Hf O Hf O Hf Hf O Hf O Hf O Hf O Hf Hf O Hf O O Hf O Hf Hf O O Hf O Hf Lu O O O O Lu Lu O O O Lu Lu Pm O O Pm O O O Lu", "tags": "11101010001001110000010010011111101100010101111100010010000101001011001012222211221111222121212211221211112221111112122212222121211121212221121111111111111111111111", "positions_angstrom": [[2.079, 3.854, 10.069], [0.699, 8.707, 13.57], [7.985, 3.205, 11.274], [10.174, 3.996, 5.144], [4.295, 0.768, 10.456], [6.128, 1.006, 5.622], [5.761, 1.346, 10.204], [4.032, 7.667, 8.246], [0.287, 7.834, 7.46], [8.171, 8.088, 7.81], [3.419, 1.856, 9.484], [9.475, 1.37, 5.535], [5.433, 10.312, 6.516], [3.499, 3.593, 9.336], [9.997, 8.539, 9.774], [1.226, 10.297, 10.787], [9.619, 8.668, 8.21], [2.504, 10.096, 6.778], [2.319, 4.42, 5.523], [2.261, 8.677, 5.976], [0.765, 8.012, 5.916], [6.841, 6.906, 9.843], [1.303, 0.606, 6.405], [10.314, 9.224, 5.305], [8.335, 0.575, 12.227], [5.412, 8.695, 6.199], [7.575, 3.194, 5.446], [1.104, 7.804, 17.534], [3.788, 2.507, 16.086], [4.68, 4.248, 10.146], [5.587, 8.065, 14.782], [8.47, 1.606, 11.047], [10.076, 2.196, 11.085], [4.936, 7.294, 6.941], [3.02, 6.733, 13.833], [9.501, 3.801, 11.232], [6.409, 2.52, 7.748], [6.594, 1.3, 8.81], [6.242, 6.45, 7.388], [10.079, 4.378, 9.818], [8.523, 5.543, 8.368], [0.845, 8.775, 10.655], [10.264, 0.127, 6.189], [8.077, 1.211, 9.498], [0.993, 10.312, 13.621], [2.222, 8.172, 14.086], [3.448, 6.454, 12.28], [4.396, 6.812, 14.764], [9.132, 2.937, 5.853], [0.816, 5.0, 5.776], [6.099, 10.469, 7.999], [2.141, 7.902, 10.049], [6.217, 2.586, 6.123], [9.75, 4.507, 8.242], [9.726, 8.542, 14.217], [9.269, 3.171, 7.457], [0.504, 5.069, 7.374], [4.152, 6.164, 6.065], [0.719, 6.55, 5.212], [4.254, 9.654, 10.148], [3.755, 4.588, 6.295], [6.196, 5.998, 17.573], [2.544, 9.824, 8.37], [3.454, 4.271, 7.859], [0.634, 7.994, 12.082], [7.463, 6.754, 8.381], [0.96, 6.46, 18.516], [0.198, 4.093, 16.307], [3.888, 0.28, 6.375], [4.923, 3.544, 5.797], [3.287, 8.712, 9.233], [9.679, 10.195, 7.652], [1.374, 4.089, 19.303], [2.576, 2.556, 21.539], [-0.15, 2.547, 21.734], [3.98, 7.797, 22.029], [2.608, 0.798, 23.49], [7.859, 0.799, 23.49], [1.029, 3.626, 14.437], [6.548, 4.305, 19.553], [-0.156, 6.044, 21.738], [7.854, 4.298, 23.505], [7.629, 1.231, 15.383], [3.891, 4.194, 19.861], [6.658, 2.76, 17.492], [3.748, 5.825, 17.877], [9.226, 4.294, 22.029], [2.604, 4.296, 23.5], [0.169, 0.792, 23.549], [4.669, 3.841, 15.859], [2.567, 6.041, 21.542], [4.524, 1.105, 15.726], [7.817, 6.042, 21.544], [7.675, 2.539, 19.354], [7.826, 2.558, 21.544], [-0.15, 9.542, 21.73], [1.476, 0.952, 18.745], [0.315, 7.442, 16.23], [1.317, 2.546, 23.121], [7.856, 7.795, 23.494], [0.641, 9.104, 18.433], [5.415, 7.802, 23.559], [5.218, 4.281, 18.025], [8.821, 2.745, 15.959], [4.517, 9.711, 18.282], [9.054, 4.438, 19.866], [3.98, 4.298, 22.029], [6.568, 2.55, 23.126], [5.096, 9.546, 21.737], [3.698, 0.854, 20.0], [9.081, 0.752, 19.876], [6.978, 7.236, 14.7], [6.301, 7.873, 19.263], [9.277, 2.65, 18.016], [10.104, 0.906, 16.222], [0.165, 7.795, 23.554], [2.598, 2.44, 19.442], [5.42, 0.798, 23.552], [9.232, 7.793, 22.026], [5.412, 4.298, 23.558], [2.794, 9.695, 19.212], [3.985, 0.8, 22.025], [2.604, 7.795, 23.496], [6.564, 6.047, 23.129], [5.101, 2.551, 21.736], [10.264, 4.632, 18.213], [5.093, 6.05, 21.743], [7.537, 9.475, 19.519], [2.574, 9.545, 21.541], [2.608, 5.815, 19.474], [7.617, 6.169, 19.304], [1.882, 3.259, 12.65], [1.316, 9.542, 23.121], [8.784, 7.809, 19.927], [7.826, 9.545, 21.542], [4.768, 7.69, 17.87], [0.162, 4.294, 23.555], [9.236, 0.794, 22.024], [6.566, 9.547, 23.123], [3.506, 7.73, 19.828], [8.268, 4.621, 15.321], [1.312, 6.042, 23.125], [5.074, 9.136, 13.728], [10.084, 0.357, 18.063], [9.274, 0.327, 14.153], [5.59, 8.708, 16.276], [3.644, 2.667, 17.717], [6.596, 0.812, 19.219], [8.864, 6.026, 17.721], [6.245, 0.507, 16.988], [1.696, 5.19, 11.689], [9.908, 2.492, 14.214], [10.174, 4.727, 12.347], [2.418, 2.418, 15.235], [1.695, 1.837, 11.085], [8.932, 6.736, 15.609], [6.186, 4.987, 14.582], [1.929, 5.548, 14.1], [8.254, 9.84, 17.69], [3.355, 0.044, 13.977], [2.677, 8.236, 17.407], [6.288, 5.12, 12.53], [3.65, 0.988, 11.919], [5.391, 5.977, 11.028]]}, "notes_on_the_results": {"known_limit": "Where our DFT code holds a lanthanide's 4f shell in the core, it uses pslibrary's PAW files with an added f projector. That projector was set by agreement with VASP, so a repeat in VASP isn't wholly independent. "}, "run_times": ["melt and quench of 2 cells with the learned potential PET-MAD, 64 runs (164 atoms): 2,552 to 5,030 s each on 4 vCPUs (AMD EPYC, Intel Xeon).", "r²SCAN relaxation in our DFT code, 128 runs (164 atoms): 147 to 1,136 s each on 16 vCPUs (AMD EPYC, Intel Xeon).", "HSE06 single point in our DFT code, 4 runs (164 atoms): 464 to 1,301 s each on 16 vCPUs (AMD EPYC, Intel Xeon)."]}